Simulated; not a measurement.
{"formula": "Ba3Rh2In3", "space_group": "Cmcm", "property": "orbital make-up of the electronic states", "method": {"name": "r²SCAN, with Löwdin's projections of the states", "program": "our DFT code", "known_error": "In our tests on 61 crystals, our DFT code and VASP agreed within 0.05 eV on a centre and 1 point on a share nine times in ten, but another choice of orbitals often changes a share by 10 to 60% of itself, and typically moves a centre by 0.1 eV, or by 0.3 for an early metal's d and 0.7 for a metal's p."}, "notes": ["Our DFT code projects the states on free atoms' orbitals, made orthogonal by Löwdin's method, and our own script averages over energy, so counts and shares are approximate.", "A shell's centre is the mean energy of the middle 80% of its filled states, over all its element's atoms, and its marks are the means around their 10% and 90% points. Its count includes its share of the bonds, so a formally empty shell has one too.", "Energies are from the Fermi level, and states are counted down to −12 eV, or −17 for Ba 5p, In 5s and In 5p. A shell may have gaps between its marks, so its centre is a mean and needn't be a level. Weight in a distant band can pull a mark far out, and the centre too.", "Densities of states are of both spins, and are converged to about 5%, except beside narrow peaks and in dips. Those at the Fermi level are averaged over about 0.1 eV, so beside a steep edge they take in its tail.", "The rest of the states lies in shells that aren't named, such as most elements' outer s, or in no orbital, as between the atoms. Most metals' empty p shells aren't projected on, so their neighbours' counts and shares take in part of that weight.", "The empty d shell of Ba is projected on for the shares, and not for the counts.", "The d shell of Ba is wide enough to take in part of the neighbours' states, so its weight at the Fermi level can be too high.", "These states are calculated without spin–orbit coupling, which would split Ba 5p and In 5p."], "values": {"filled_shells": {"Ba 5p": {"electrons_per_atom": 5.9, "centre_eV": -13.91, "lower_mark_eV": -14.3, "upper_mark_eV": -13.7}, "Rh 4d": {"electrons_per_atom": 8.7, "centre_eV": -1.79, "lower_mark_eV": -2.8, "upper_mark_eV": -1.0}, "In 5s": {"electrons_per_atom": 1.5, "centre_eV": -5.41, "lower_mark_eV": -6.9, "upper_mark_eV": -2.4}, "In 5p": {"electrons_per_atom": 2.4, "centre_eV": -1.87, "lower_mark_eV": -6.1, "upper_mark_eV": -0.2}}, "states_at_the_fermi_level_per_eV_per_atom": 0.69, "mean_states_per_eV_per_atom_in_ranges_from_the_fermi_level": {"−1.5 to 0 eV": 0.81, "−0.3 to 0 eV": 0.7, "0 to 0.3 eV": 0.72, "0 to 1.5 eV": 0.77}, "shares_at_the_fermi_level_percent": {"In 5p": 39, "Ba 5d": 30, "Rh 4d": 21, "In 5s": 2, "the rest": 8}, "states_at_the_fermi_level_per_eV_per_atom_of_its_element": {"Ba 5d": 0.55, "Rh 4d": 0.57, "In 5s": 0.042, "In 5p": 0.72}}, "structure": {"cell": {"a": 4.513, "b": 12.562, "c": 17.13}, "sites": [["Ba", "4c", 0, 0.15, 0.25], ["Ba", "8f", 0, 0.4448, 0.1036], ["Rh", "8f", 0, 0.2626, 0.612], ["In", "4c", 0, 0.8514, 0.25], ["In", "8f", 0, 0.1733, 0.0373]], "relaxed_in": "r²SCAN", "starting_structure": "a calculated one from the Alexandria database"}, "ground_state": {"method": "r²SCAN", "program": "our DFT code", "energy_above_hull_meV_per_atom": 25, "magnetic_order": "none"}, "notes_on_the_results": {"notes": ["Within 1.5 eV of the Fermi level the density of states, per eV and atom and averaged over about 0.1 eV, is highest (2.09) at the lower end of that range. Within 1.5 eV of the Fermi level it is lowest (0.54) at −0.50 eV."]}, "run_times": {"this_property": ["Our DFT code, r²SCAN single point with density of states, 2 runs (16 atoms, 243 k-points, 1,024-point k-mesh for the density of states): 1.7 to 2.1 min each on 16 vCPUs (AMD EPYC).", "Of these, the runs added for the analysis of the shells (methods run: r²SCAN) used 34 vCPU-minutes.", "Of these, the runs added for the analysis of the Fermi level (methods run: r²SCAN) used 27 vCPU-minutes.", "A calculation may also rest on runs that weren't added for it."]}}